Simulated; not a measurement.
{"formula": "K4SnBr6", "space_group": "R-3c", "property": "band gap", "method": {"name": "HSE06, without phonons or spin–orbit coupling, but for the values that name the coupling", "program": "dft"}, "notes": ["HSE06's band edges were sought on its k-mesh, at points where the ground state's bands lie at or near their edges, and where its own levels pointed to a narrower gap. So a place that symmetry doesn't fix is usually taken from those bands, and is only rough.", "The change that spin–orbit coupling makes to the gap is from HSE06 made self-consistent with it.", "Coordinates of k are in the reciprocal axes of the conventional cell."], "values": {"band_gap_eV": 4.07, "gap_type": "indirect", "valence_top_at": "near k = (0, 0.04, 1.4)", "conduction_bottom_at": "Γ", "least_direct_gap_eV": 4.11, "least_direct_gap_at": "near k = (0.04, 0, 1.25)", "band_gap_with_spin_orbit_eV": 3.88, "gap_type_with_spin_orbit": "indirect, but nearly direct", "least_direct_gap_with_spin_orbit_eV": 3.89}, "structure": {"cell": {"a": 12.849, "c": 15.661}, "sites": [["K", "6a", 0, 0, 0.25], ["K", "18e", 0.3847, 0, 0.25], ["Sn", "6b", 0, 0, 0], ["Br", "36f", 0.0346, 0.2017, 0.3903]], "relaxed_in": "r²SCAN+rVV10", "starting_structure": "a calculated one from the Alexandria database"}, "ground_state": {"method": "r²SCAN+rVV10", "program": "dft", "energy_above_hull_meV_per_atom": 15, "band_gap_eV": 3.57, "band_gap_with_spin_orbit_eV": 3.41, "magnetic_order": "none"}, "notes_on_the_results": {"on_the_method": {"known_error": "In our tests on ten ionic halides to which it gave 4 to 6 eV, HSE06 was 1.1 to 2.6 eV narrower than the measured band gap."}}, "run_times": {"this_property": ["HSE06 single point with band energies, 2 runs (22 atoms, 2×2×2 k-mesh): 16 s (bands at 2 k-points) and 28 s (bands at 4 k-points) on 16 vCPUs (AMD EPYC).", "HSE06+SOC single point with band energies (22 atoms, 2×2×2 k-mesh, bands at 4 k-points): 5.0 min on 32 vCPUs (Intel Xeon).", "Together these used 2.9 vCPU-hours."]}}